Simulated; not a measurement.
{"formula": "ZnAl2Se4", "space_group": "I-4", "property": "Seebeck coefficient against doping and temperature", "of": {"carriers": "holes"}, "method": {"name": "Boltzmann equation at a constant relaxation time, on r²SCAN's bands with spin–orbit coupling", "program": "The DFT code and BoltzTraP2 26.3.1", "known_error": "In our only tests with gaps over 1 eV in r²SCAN, on three oxides and TiCoSb, whose gaps reach 2.2 eV, it fell short of all 14 measured coefficients, typically by a third."}, "notes": ["BoltzTraP2 interpolated the bands from 267 k-points that symmetry leaves distinct, and misses further points near the edges by about 1 meV.", "Each mass is that of one parabolic band with as many holes and the same conductivity or Seebeck coefficient.", "The values without an axis are for grains of all orientations side by side.", "While one sign of carrier conducts, the coefficient depends on how the relaxation time changes with energy, and not on its length. The second set of values has scattering in proportion to the density of states, which in doped crystals missed measurements by more, nearly always falling short, and sometimes had the wrong sign.", "Doping only moves the Fermi level in the static crystal's bands, which is crude at 10²¹ per cm³. Phonon drag and polarons are left out, and whether the crystal can be so doped or so heated isn't calculated.", "The remaining notes are on the crystal's structure and ground state.", "The gap in r²SCAN is typically 20 to 30% too narrow, by our tests."], "caution": "The crystal's structure or ground state is in some doubt; see the notes after the results.", "values": {"net_doping_per_cm3": [1e+18, 1e+19, 1e+20, 1e+21], "seebeck_coefficient_microvolt_per_K": {"300 K": [599, 402, 218, 97], "600 K": [722, 524, 330, 158], "900 K": [780, 582, 385, 197]}, "seebeck_coefficient_with_scattering_by_density_of_states_microvolt_per_K": {"300 K": [514, 319, 140, 25], "600 K": [625, 428, 235, 77], "900 K": [695, 497, 302, 126]}, "seebeck_coefficient_by_axis_microvolt_per_K": {"a": {"300 K": [599, 402, 218, 95], "600 K": [719, 521, 327, 154], "900 K": [776, 578, 381, 192]}, "c": {"300 K": [600, 403, 219, 99], "600 K": [727, 529, 335, 165], "900 K": [787, 588, 392, 204]}}, "conductivity_over_relaxation_time_1e18_per_ohm_m_s": {"300 K": [0.023, 0.23, 2.3, 19], "600 K": [0.019, 0.19, 1.9, 17], "900 K": [0.016, 0.16, 1.5, 14]}, "conductivity_over_relaxation_time_by_axis_1e18_per_ohm_m_s": {"a": {"300 K": [0.023, 0.23, 2.2, 19], "600 K": [0.019, 0.19, 1.9, 16], "900 K": [0.015, 0.15, 1.5, 13]}, "c": {"300 K": [0.024, 0.24, 2.3, 20], "600 K": [0.02, 0.2, 2.0, 18], "900 K": [0.017, 0.17, 1.7, 15]}}, "fermi_level_below_the_valence_band_top_eV": {"300 K": [-0.11, -0.05, 0.02, 0.14], "600 K": [-0.29, -0.17, -0.05, 0.1], "900 K": [-0.5, -0.32, -0.14, 0.06]}, "conductivity_mass_in_electron_masses": {"300 K": [1.2, 1.2, 1.2, 1.5], "600 K": [1.5, 1.5, 1.5, 1.7], "900 K": [1.8, 1.8, 1.8, 2.0]}, "seebeck_mass_in_electron_masses": {"300 K": [2.3, 2.3, 2.4, 3.5], "600 K": [2.9, 2.9, 3.0, 3.3], "900 K": [3.1, 3.1, 3.1, 3.1]}, "highest_power_factor_over_relaxation_time_1e10_W_per_m_K2_s": {"300 K": 18, "600 K": 42, "900 K": 54}, "doping_at_that_power_factor_per_cm3": {"300 K": 1e+21, "600 K": 1e+21, "900 K": 1e+21}, "seebeck_coefficient_at_that_power_factor_microvolt_per_K": {"300 K": 97, "600 K": 158, "900 K": 197}, "with_a_coefficient_of_at_least_100_microvolt_per_K": {"highest_power_factor_over_relaxation_time_1e10_W_per_m_K2_s": {"300 K": 18}, "doping_at_that_power_factor_per_cm3": {"300 K": 9e+20}, "seebeck_coefficient_at_that_power_factor_microvolt_per_K": {"300 K": 101}}, "gap_of_these_bands_eV": 2.75}, "structure": {"cell": {"a": 5.571, "c": 10.909}, "sites": [["Zn", "2a", 0, 0, 0], ["Al", "2b", 0, 0, 0.5], ["Al", "2c", 0, 0.5, 0.25], ["Se", "8g", 0.2385, 0.2511, 0.6313]], "relaxed_in": "r²SCAN", "starting_structure": "a measured one from the Crystallography Open Database"}, "ground_state": {"method": "r²SCAN", "program": "dft", "energy_above_hull_meV_per_atom": 0, "magnetic_order": "none"}, "notes_on_the_results": {"notes": ["The bands have a gap of 2.75 eV, against a gap of 2.87 eV without spin–orbit coupling.", "Within 0.3 eV of their top, the valence bands have maxima at Γ (one valley, shared by 2 bands).", "The highest power factor is sought among the dopings of 10¹⁷ to 10²¹ per cm³ that give the coefficient the carriers' own sign, and leave the Fermi level within 0.5 eV of the gap. At 300, 600 and 900 K it is still rising at one of those limits. At 300 K its coefficient is under 100 μV/K in size, so the carriers' own conduction of heat would leave a poor thermoelectric.", "The remaining notes are on the crystal's structure and ground state.", "Only estimates put some other structures of this formula higher, so one may still be lower. They rest partly on a stored DFT result in the DFT code's r²SCAN+rVV10, shifted by a fit to the scale of the DFT code's r²SCAN, and partly on a structure that a learned potential relaxed, and DFT didn't."]}, "run_times": {"this_property": ["r²SCAN+SOC single point with band energies, 3 runs (7 atoms, 4×4×4 k-mesh): from 12 s (bands at 39 k-points) to 27 s (bands at 132 k-points) on 16 vCPUs (AMD EPYC), summing to 61 s.", "BoltzTraP2, band interpolation and Boltzmann transport (7 atoms, 16 bands, 267 irreducible k-points): 7 s on 4 vCPUs (Intel Xeon).", "BoltzTraP2, band interpolation and search for valleys (7 atoms, 16 bands, 267 irreducible k-points): 3 s on 4 vCPUs (Intel Xeon).", "Together these used 17 vCPU-minutes."]}}